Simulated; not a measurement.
{"formula": "C16H12BrN3S", "space_group": "P-1", "property": "refractive index and optical absorption", "method": {"name": "r²SCAN+rVV10 by independent particles, moved to HSE06's gap, without excitons, local fields, phonons or spin–orbit coupling", "program": "dft", "known_error": "In our tests on three crystals of molecules or rare-gas atoms the refractive index was 6 to 9% too high, partly because their relaxed cells are denser than the measured ones."}, "notes": ["Local fields, which are strong in a molecule or a molecular ion, would lower the index most along its bonds, and can halve the birefringence.", "The onsets rest on HSE06's gap, which is too narrow in such crystals, and leave out excitons, which lower a real edge and so take back much of that error, or reverse it. In our two tests, that gap lay 0.3 and 0.4 eV above the measured edge of absorption."], "caution": "The crystal's structure or ground state is in some doubt; see the notes after the results.", "values": {"refractive_index_at_long_wavelengths": 2.11, "electronic_permittivity": 4.68, "refractive_index_at_589_nm": 2.16, "refractive_index_at_589_nm_by_polarisation": {"at 20° from c": 2.65, "at 3° from a": 1.55, "at 28° from b": 2.27}, "birefringence_at_long_wavelengths": 1.151, "birefringence_at_589_nm": 1.108, "abbe_number": null, "onset_of_direct_absorption_at_1_per_μm_eV": 1.71, "onset_above_band_gap_eV": 0.11, "onset_of_direct_absorption_at_10_per_μm_eV": 1.85, "direct_absorption_at_589_nm_per_μm": 23, "efficiency_of_an_ideal_solar_cell_0.5_μm_thick_by_direct_absorption_percent": 21.4}, "structure": {"cell": {"a": 6.809, "b": 8.16, "c": 13.614, "alpha": 100.6, "beta": 103.7, "gamma": 102.98}, "sites": [["C", "2i", 0.0841, 0.2804, 0.0607], ["C", "2i", 0.104, 0.0712, 0.2047], ["C", "2i", 0.1155, 0.9681, 0.2744], ["C", "2i", 0.1715, 0.2543, 0.2401], ["C", "2i", 0.1971, 0.0405, 0.3827], ["C", "2i", 0.215, 0.939, 0.4555], ["C", "2i", 0.2213, 0.5983, 0.5879], ["C", "2i", 0.2261, 0.5448, 0.2114], ["C", "2i", 0.2383, 0.5124, 0.669], ["C", "2i", 0.2375, 0.8612, 0.5237], ["C", "2i", 0.2522, 0.3272, 0.349], ["C", "2i", 0.2627, 0.7774, 0.6049], ["C", "2i", 0.2649, 0.2228, 0.4177], ["C", "2i", 0.3037, 0.6049, 0.7715], ["C", "2i", 0.3349, 0.8748, 0.7118], ["C", "2i", 0.3564, 0.7876, 0.7951], ["H", "2i", 0.0774, 0.8046, 0.9623], ["H", "2i", 0.0406, 0.0098, 0.122], ["H", "2i", 0.0589, 0.8282, 0.2449], ["H", "2i", 0.0846, 0.3833, 0.0201], ["H", "2i", 0.1394, 0.586, 0.2651], ["H", "2i", 0.1861, 0.2051, 0.0353], ["H", "2i", 0.1717, 0.5201, 0.5084], ["H", "2i", 0.1946, 0.604, 0.1462], ["H", "2i", 0.1984, 0.3716, 0.6495], ["H", "2i", 0.3093, 0.4667, 0.3792], ["H", "2i", 0.3315, 0.281, 0.5008], ["H", "2i", 0.3945, 0.5947, 0.2529], ["N", "2i", 0.1598, 0.3577, 0.172], ["N", "2i", 0.3907, 0.0477, 0.7469], ["N", "2i", 0.428, 0.8963, 0.8905], ["S", "2i", 0.4622, 0.0902, 0.8726], ["Br", "2i", 0.3293, 0.4949, 0.8824]], "relaxed_in": "r²SCAN+rVV10", "starting_structure": "a measured one from the Crystallography Open Database"}, "ground_state": {"method": "r²SCAN+rVV10", "program": "dft", "energy_above_hull_meV_per_atom": 326, "magnetic_order": "none"}, "notes_on_the_results": {"notes": ["Every transition is moved up by 0.55 eV, which makes the least direct gap 1.65 eV, as in HSE06. The band gap in HSE06 is 1.60 eV, and without phonons nothing is absorbed between the two.", "The transition across r²SCAN+rVV10's least direct gap, at Γ, is forbidden or nearly so: its Kane energy 2|p|²/m is under 0.01 eV. The first transition at that point whose mean Kane energy is 1 eV or more lies 1.78 eV higher.", "Some polarisation reaches 1 per μm at 1.68 eV, and each has done so by 2.13 eV. But they don't all reach it at once until 3.33 eV.", "Up to 9 eV, the mean ε₂, smoothed by 0.1 eV, has 7 peaks, of which the lowest in energy and the most prominent are 6.6 at 2.0 eV, 6.2 at 3.5 eV, 4.3 at 4.2 eV and 4.3 at 7.6 eV.", "Light of 589 nm lies above the direct gap, so the index there is the real part of a complex one, which we haven't tested and which can change fast with the wavelength. The mean index doesn't rise from 656 nm to 486, where it is 2.89 and 1.73, so it has no Abbe number.", "The mean indices, the absorption, its onsets and the efficiency are from n and k averaged over the three principal polarisations, whose permittivities are the eigenvalues of the complex tensor. The electronic permittivity is the mean of those eigenvalues in the static limit, and so needn't be the mean index squared. At 589 nm the three polarisations have indices of 1.54, 2.18 and 2.76, and coefficients 4πk/λ of 0.54, 1.5 and 68 per μm. The principal polarisations aren't all linear here, so their indices differ from those of linear ones, which give the birefringence. The onsets that are given for single polarisations are for linear ones, which needn't be these. Where the polarisations differ much, a real film or powder can be far from their mean, depending on its grains' size and orientation. Strong transitions at lower photon energies push at least one polarisation's ε₁ near or below zero there. Local fields and those transitions' lifetimes would move and weaken that resonance, so the values at this wavelength are only rough.", "Sunlight (AM1.5G) offers 25.4 mA/cm² above the band gap of 1.60 eV, of which a film 500 nm thick on a mirror, with no reflection at its front, absorbs 18.0. With only the radiative loss of a perfect absorber with that gap, a film's efficiency would be 21.4%.", "At photon energies where a polarisation has a negative ε₁ and an ε₂ under 0.05, it reflects light and hardly absorbs it, so its k counts as zero in the absorption, the onsets and the efficiency. That holds for a uniform film, and for these smeared lines, which have no far tails. Lines with tails could absorb much of that light, and so could a film of very fine grains, unless all three ε₁ are negative. Counting that k would raise the efficiency from 21.4 to 22.6%.", "The remaining notes are on the crystal's structure and ground state.", "In our tests on crystals of molecules, so narrow a gap in r²SCAN+rVV10 was typically 25 to 40% narrower than HSE06's, which may itself be too narrow."]}, "run_times": {"this_property": ["HSE06 single point with band energies (66 atoms, 18 k-points, bands at 6 k-points): 54 s on 32 vCPUs (Intel Xeon).", "r²SCAN+rVV10 single point with independent-particle optics (66 atoms, 24 k-points, 12-point k-mesh for the optics, 268 bands, k·p interpolation between the k-points): 1.7 min on 16 vCPUs (Intel Xeon).", "r²SCAN+rVV10 single point with independent-particle optics (66 atoms, 24 k-points, 1 k-point for the optics, 80 empty bands): 24 s on 16 vCPUs (AMD EPYC).", "Together these used 63 vCPU-minutes."]}}